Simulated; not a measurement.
{"formula": "LiTlSeO4", "space_group": "P6_3", "property": "Bader charges", "method": {"name": "r²SCAN, with Bader's analysis of the density", "program": "our DFT code", "known_error": "In our tests on over 100 crystals, our DFT code's and VASP's mean charges of an element differed by 0.01 e in the median, and by about 0.3 e at most, in perchlorates, where our DFT code's match a calculation with all the electrons."}, "notes": ["A Bader charge is not an oxidation state: in a salt it's usually smaller, and in an alloy it also counts how the atoms share the space.", "Our own script averages the atoms' charges, and gives any maximum of the density on a bond between two like atoms of a non-metal or metalloid to those atoms.", "The values leave out spin–orbit coupling.", "The remaining notes are on the crystal's structure and ground state.", "The gap in r²SCAN is typically 20 to 30% too narrow, by our tests.", "With spin–orbit coupling a gap in r²SCAN is usually too narrow, so it needn't be nearer the real one than the gap without."], "values": {"mean_charges_e": {"Li": 0.91, "Tl": 0.84, "Se": 2.99, "O": -1.19}, "mean_basin_volumes_Å3": {"Li": 3.1, "Tl": 30.3, "Se": 8.3, "O": 17.4}}, "structure": {"cell": {"a": 5.365, "c": 9.21}, "sites": [["Li", "2b", "1/3", "2/3", 0], ["Tl", "2a", 0, 0, 0.1692], ["Se", "2b", "1/3", "2/3", 0.3888], ["O", "2b", "1/3", "2/3", 0.2104], ["O", "6c", 0.0365, 0.653, 0.4466]], "relaxed_in": "r²SCAN", "starting_structure": "a calculated one from the Open Quantum Materials Database"}, "ground_state": {"method": "r²SCAN", "program": "our DFT code", "energy_above_hull_meV_per_atom": 3, "magnetic_order": "none"}, "notes_on_the_results": {"notes": ["The basins leave out 3% of the cell, where the density is under 0.001 electrons per bohr³."]}, "run_times": {"this_property": ["Our DFT code, r²SCAN single point with Bader charges (14 atoms, 196 k-points): 29 s on 4 vCPUs (Intel Xeon)."]}}